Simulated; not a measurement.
{"formula": "YbGa5", "space_group": "I4/mmm", "property": "electric field gradients and quadrupole couplings", "method": {"name": "r²SCAN", "program": "dft", "known_error": "In our tests on 74 crystals, 83 quadrupole couplings of various elements lay typically 10% from the measured ones, and within 25% four times in five, though small ones can be far off."}, "notes": ["The gradients are for atoms at rest. Vzz is the tensor's principal value of largest size. A coupling is the size of eQVzz/h, for the isotope's tabulated quadrupole moment Q (Stone, IAEA, INDC(NDS)-0833, 2021). A site's number counts its element's sites in the structure's order.", "Spin–orbit coupling is left out, which can move the gradients at and beside Yb. In our tests it moved some heavy elements' by next to nothing, and Bi's in Bi₂Se₃ by over half.", "The remaining notes are on the crystal's structure and ground state.", "r²SCAN binds trivalent Yb too weakly, by about 0.6 eV for each Yb atom beyond its usual error, and divalent YbCl₂ by 0.4, in our tests against measurement. It also puts Yb's filled 4f levels too high, which narrows the gap of a compound of divalent Yb or closes it."], "values": {"sites": {"Yb": {"Vzz_1e21_V_per_m2": null}, "Ga1": {"Vzz_1e21_V_per_m2": -5.56, "asymmetry": 0.0, "Vzz_axis": "along c", "isotope": "69Ga", "quadrupole_coupling_size_MHz": 23.0, "highest_NQR_line_MHz": 11.5}, "Ga2": {"Vzz_1e21_V_per_m2": -1.79, "asymmetry": 0.0, "Vzz_axis": "along c (towards a neighbouring Ga)", "isotope": "69Ga", "quadrupole_coupling_size_MHz": 7.4, "highest_NQR_line_MHz": 3.7}, "Ga3": {"Vzz_1e21_V_per_m2": -1.03, "asymmetry": 0.0, "Vzz_axis": "along c (towards a neighbouring Ga)", "isotope": "69Ga", "quadrupole_coupling_size_MHz": 4.27, "highest_NQR_line_MHz": 2.14}, "Ga4": {"Vzz_1e21_V_per_m2": -8.2, "asymmetry": 0.55, "Vzz_axis": "along c (towards a neighbouring Ga)", "isotope": "69Ga", "quadrupole_coupling_size_MHz": 33.9, "highest_NQR_line_MHz": 17.8}}}, "structure": {"cell": {"a": 4.238, "c": 25.854}, "sites": [["Yb", "4e", 0, 0, 0.1472], ["Ga", "4d", 0, 0.5, 0.25], ["Ga", "4e", 0, 0, 0.3059], ["Ga", "4e", 0, 0, 0.3991], ["Ga", "8g", 0, 0.5, 0.0474]], "relaxed_in": "r²SCAN", "starting_structure": "a calculated one from the Materials Project"}, "ground_state": {"method": "r²SCAN", "program": "dft", "energy_above_hull_meV_per_atom": 5, "magnetic_order": "none"}, "notes_on_the_results": {"notes": ["In 10²¹ V/m², Vzz comes out as +0.46 (asymmetry 0.00) at Yb. That isn't given as a value, since the f shell may be partly filled, and this calculation can't be relied on for which of its orbitals are filled.", "By Löwdin's projections, Ga1's p orbital along the axis of Vzz holds 0.78 electrons, and the two across it 0.62 each on average; Ga2's p orbital along the axis of Vzz holds 0.74 electrons, and the two across it 0.75 each on average; Ga4's p orbital along the axis of Vzz holds 0.77 electrons, and the two across it 0.59 each on average. These counts move charge from anions to cations, so they compare only between sites with like neighbours, and to about 0.03 electron. In our tests an imbalance of under 0.2 electron followed the gradient poorly.", "The remaining notes are on the crystal's structure and ground state.", "Spin–orbit coupling takes the ground state's density of states at the Fermi level from 0.29 to 0.43 per eV per atom."]}, "run_times": {"this_property": ["r²SCAN single point with electric field gradients (12 atoms, 1,125 k-points): 21 s on 16 vCPUs (AMD EPYC).", "r²SCAN single point with electric field gradients (12 atoms, 400 k-points): 45 s on 4 vCPUs (AMD EPYC).", "r²SCAN single point (12 atoms, 400 k-points): 58 s on 4 vCPUs (AMD EPYC).", "Together these used 12 vCPU-minutes."]}}